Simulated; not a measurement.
{"formula": "GaSb", "space_group": "F-43m", "property": "the electronic permittivity and Born charges in a chosen functional, on the same structure", "method": {"name": "the electrons' response, starting from the crystal as relaxed in r²SCAN+rVV10", "program": "our DFT code", "settings": {"functional": "hse06"}, "run_in": "HSE06", "as_run": ["Our DFT code calculated the response to a field by perturbation theory in HSE06, on the structure from r²SCAN+rVV10."], "by_quantity": ["birefringence: HSE06, on the structure from r²SCAN+rVV10, of the electrons alone, at long wavelengths; in size", "electronic permittivity: HSE06, on the structure from r²SCAN+rVV10", "refractive index: HSE06, on the structure from r²SCAN+rVV10, of the electrons alone, at long wavelengths"], "in_general": "Perturbation theory in the chosen functional, with no U, gives the electrons' response to a uniform field, with local fields and exchange and correlation. The structure and magnetic order stay the ground state's, so a difference between functionals is the electrons' alone. Against about 20 crystals' measurements, the mean permittivity in PBEsol was typically 10% high, in r²SCAN 4% high and in HSE06 2% off, more at narrow gaps. Our DFT code, or in a repeat VASP, gives the permittivity and the Born charges, and our own scripts impose the crystal's symmetry and the charges' sum rule, and take square roots for the indices."}, "notes": ["Our DFT code calculated the response to a field by perturbation theory in HSE06, on the structure from r²SCAN+rVV10."], "structure": {"cell": {"a": 6.104}, "sites": [["Ga", "4a", 0, 0, 0], ["Sb", "4c", 0.25, 0.25, 0.25]], "relaxed_in": "r²SCAN+rVV10", "starting_structure": "a calculated one from the Materials Project"}, "values": {"electronic_permittivity_in_HSE06": 13.68, "refractive_index_in_HSE06": 3.699, "birefringence_in_HSE06": 0}, "notes_on_the_results": {"notes": ["Electronic permittivity ε∞, with the ions held: 13.68. Well below the gap and above the vibrations, the mean gives a refractive index of 3.699.", "Born charges in e, as means over directions: Ga +1.76, Sb −1.76."]}, "run_times": {"this_calculation": ["Our DFT code, HSE06 single point (2 atoms, 5×5×5 k-mesh): 5 s on 16 vCPUs (Intel Xeon).", "Our DFT code, HSE06 DFPT permittivity and Born charges with their ground state (2 atoms, 5×5×5 k-mesh, 8×8×8 non-uniform k-mesh for the field's response in a reduced basis, 3×3×3 k-mesh for the exact exchange in that response): 35 s on 16 vCPUs (Intel Xeon).", "Together these used 11 vCPU-minutes."]}}